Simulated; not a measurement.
{"formula": "SrZr4(PO4)6", "space_group": "R-3", "property": "point defect", "of": {"defect": "interstitial H"}, "method": {"name": "DD-RSH-CAM supercell at one k-point, with the atoms held where r²SCAN left them after a search in PBEsol, and corrected for its size", "program": "VASP 6.6.1, with our DFT code for the band gap and the permittivities, and pydefect 0.10.1 for the correction", "known_error": "Hydrogen's levels were 0.13 eV from measured ones on average in eight semiconductors, though in wide gaps it came out deep where a shallow state is also seen."}, "notes": ["Charges from +1 to −1 were calculated, in a supercell of 105 atoms whose images lie 9.3 Å apart. There, at one mean-value k-point, away from Γ, VASP relaxed eleven defect structures with PBEsol, and then, with r²SCAN, the best at each charge that the defect held. A relaxation stops, often at its first step in the second functional, once it is predicted to gain under 4 meV more in the first or 8 meV in the second, and that gain is counted. One that runs out of steps may have up to 50 meV left. The size correction (after Kumagai and Oba) uses a static permittivity of 8.9 to 11.9 by axis.", "VASP then ran DD-RSH-CAM on three of the defect's structures and on the perfect cell, with the atoms held. Those are the states that were stable in r²SCAN or might become so, and the hybrid hasn't tested any other charge. The valence-band top is the perfect cell's highest level, moved by r²SCAN's step from its k-point to the true top, and the gap of 9.0 eV is DD-RSH-CAM's by our DFT code. DD-RSH-CAM's share of exact exchange falls from 100% at short range to 35% at long range, which is the inverse of the crystal's electronic permittivity, and is half way between at 0.4 Å. Where a band edge is made of d levels whose shell isn't full, DD-RSH-CAM's gap can be far too wide: by 1 to 3 eV in the monoxides from MnO to NiO (Liu et al., 2020, J. Phys.: Condens. Matter 32, 015502). In our tests it is 0.7 eV too wide in TiO₂, whose shell is empty, and in LiCoO₂, whose cobalt has no moment, it is 6.5 eV where HSE06 gives 4.2.", "Only its likeliest places were calculated, so a lower one may have been missed. Only the nearest neighbours are listed, so longer bonds may be left out.", "The remaining notes are on the crystal's structure and ground state.", "The gap in r²SCAN is typically 20 to 30% too narrow, by our tests."], "values": {"host_band_gap_eV": 9.04, "stable_charges": [1, -1], "transition_levels": [{"charges": "+1/-1", "above_valence_band_eV": 6.64, "below_conduction_band_eV": 2.4}]}, "structure": {"cell": {"a": 8.738, "c": 23.458}, "sites": [["Sr", "3a", 0, 0, 0], ["Zr", "6c", 0, 0, 0.1496], ["Zr", "6c", 0, 0, 0.3559], ["P", "18f", 0.0083, 0.2907, 0.7476], ["O", "18f", 0.0025, 0.1822, 0.0881], ["O", "18f", 0.0035, 0.8086, 0.1972], ["O", "18f", 0.0568, 0.2201, 0.4029], ["O", "18f", 0.0652, 0.2187, 0.6975]], "relaxed_in": "r²SCAN", "starting_structure": "a calculated one from the Materials Project"}, "ground_state": {"method": "r²SCAN", "program": "our DFT code", "energy_above_hull_meV_per_atom": 0, "magnetic_order": "none"}, "notes_on_the_results": {"notes": ["As the Fermi level rises through the gap, the defect's charge goes from +1 to −1. (+1/−1) lies 6.64 eV above the valence-band top and 2.40 eV below the conduction-band bottom. It takes more than one electron at once (negative U), and there the charge 0 lies 0.65 eV higher.", "Counting from the valence-band top, the study from r²SCAN's energies, in HSE06's gap of 6.4 eV, has (+1/−1) at 4.63 eV. That puts (+1/−1) 1.78 eV below HSE06's conduction-band bottom.", "At a charge of +1, it has 1 O at 0.99 Å. At a charge of −1, it has 1 P at 1.42 Å."]}, "run_times": {"this_property": ["Our DFT code, r²SCAN DFPT permittivity and Born charges with their ground state (35 atoms, 25 k-points, further k-points of its own for the field's response): 23 s on 16 vCPUs (AMD EPYC).", "Our DFT code, RPA@r²SCAN dielectric matrix at one q-point with its ground state (35 atoms, 1 k-point, 2,157 empty bands, 100 eV screening cutoff): 1.9 min on 16 vCPUs (Intel Xeon).", "Our DFT code, DD-RSH-CAM single point (35 atoms, 16 k-points): 2.8 min on 16 vCPUs (Intel Xeon).", "Our DFT code, DD-RSH-CAM's screened stand-in single point with band energies (35 atoms, 16 k-points, bands at 1 k-point): 3.3 min on 16 vCPUs (Intel Xeon).", "Our DFT code, r²SCAN single point (35 atoms, 25 k-points): 13 s on 4 vCPUs (AMD EPYC).", "Our DFT code, HSE06 single point with band energies (35 atoms, 16 k-points, bands at 1 k-point): 96 s on 16 vCPUs (AMD EPYC).", "Our DFT code, r²SCAN single point with band energies (35 atoms, 50 k-points, bands at 4 k-points): 13 s on 16 vCPUs (AMD EPYC).", "Our DFT code, r²SCAN DFPT Γ-point phonons, permittivity and Born charges with their ground state (35 atoms, 25 k-points, further k-points of its own for the field's response): 83 s on 16 vCPUs (AMD EPYC).", "pydefect, finite-size charge corrections, 13 runs: 2 to 4 s each on 4 vCPUs (AMD EPYC), summing to 34 s.", "Its runs, timed or not, include those on the perfect crystal, and the semilocal search for the defect's structures."]}}